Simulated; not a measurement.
{"formula": "K3Sb4O10(BO3)", "space_group": "P-1", "property": "Bader charges", "method": {"name": "r²SCAN, with Bader's analysis of the density", "program": "our DFT code", "known_error": "In our tests on over 100 crystals, our DFT code's and VASP's mean charges of an element differed by 0.01 e in the median, and by about 0.3 e at most, in perchlorates, where our DFT code's match a calculation with all the electrons."}, "notes": ["Sites are numbered by element in the order of the structure's list, and are given only where an element's atoms differ by 0.05 e or more.", "A Bader charge is not an oxidation state: in a salt it's usually smaller, and in an alloy it also counts how the atoms share the space.", "Our own script averages the atoms' charges, and gives any maximum of the density on a bond between two like atoms of a non-metal or metalloid to those atoms.", "The values leave out spin–orbit coupling.", "The remaining notes are on the crystal's structure and ground state.", "The gap in r²SCAN is typically 20 to 30% too narrow, by our tests."], "values": {"mean_charges_e": {"K": 0.88, "Sb": 3.1, "B": 2.43, "O": -1.34}, "charges_of_unlike_sites_e": {"Sb1": 3.13, "Sb2": 3.13, "Sb3": 3.11, "Sb4": 3.03, "O1": -1.5, "O2": -1.31, "O3": -1.3, "O4": -1.32, "O5": -1.29, "O6": -1.49, "O7": -1.3, "O8": -1.3, "O9": -1.48, "O10": -1.29, "O11": -1.28, "O12": -1.3, "O13": -1.32}, "mean_basin_volumes_Å3": {"K": 20.4, "Sb": 9.0, "B": 1.5, "O": 15.2}}, "structure": {"cell": {"a": 7.147, "b": 7.25, "c": 13.294, "alpha": 82.13, "beta": 79.99, "gamma": 62.93}, "sites": [["K", "2i", 0.1164, 0.0831, 0.0596], ["K", "2i", 0.2875, 0.2899, 0.8056], ["K", "2i", 0.3063, 0.2807, 0.5305], ["Sb", "2i", 0.1648, 0.7075, 0.2911], ["Sb", "2i", 0.1703, 0.2042, 0.2934], ["Sb", "2i", 0.3159, 0.8105, 0.7134], ["Sb", "2i", 0.4222, 0.4314, 0.1051], ["B", "2i", 0.1591, 0.7699, 0.5232], ["O", "2i", 0.0512, 0.1503, 0.4356], ["O", "2i", 0.0655, 0.4922, 0.3319], ["O", "2i", 0.0997, 0.7138, 0.7601], ["O", "2i", 0.1348, 0.1043, 0.6923], ["O", "2i", 0.1626, 0.6909, 0.14], ["O", "2i", 0.228, 0.6799, 0.4311], ["O", "2i", 0.2635, 0.2711, 0.15], ["O", "2i", 0.2712, 0.9164, 0.2534], ["O", "2i", 0.3224, 0.7493, 0.5729], ["O", "2i", 0.321, 0.8282, 0.8631], ["O", "2i", 0.4119, 0.4111, 0.9608], ["O", "2i", 0.4491, 0.1151, 0.34], ["O", "2i", 0.4651, 0.4846, 0.2492]], "relaxed_in": "r²SCAN", "starting_structure": "a measured one from the Crystallography Open Database"}, "ground_state": {"method": "r²SCAN", "program": "our DFT code", "energy_above_hull_meV_per_atom": 0, "magnetic_order": "none"}, "run_times": {"this_property": ["Our DFT code, r²SCAN single point with Bader charges (42 atoms, 80 k-points): 49 s on 16 vCPUs (AMD EPYC)."]}}